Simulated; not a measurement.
{"formula": "La2MnIr3P4", "space_group": "P-4m2", "property": "relaxed structure and formation energy", "method": {"name": "r²SCAN", "program": "dft", "known_error": "On magnetic metals in our tests, it missed measured formation enthalpies by 0.08 eV per atom and volumes by 2% on average. Its competing phases and elements may have used any of our builds. Put on one zero, their energies agreed within 0.13 meV per atom in nine of ten, but about one magnetic run in fifty ended in another state."}, "notes": ["A learned potential took the relaxation's first steps, and DFT finished it. No distortion of lower symmetry was looked for, except any that an order of spins or orbitals brings, so the crystal may be unstable against one.", "The values with spin–orbit coupling rest on a further run, with no atom moved and the spins started along c. All the others leave it out.", "The hull is built from a list of measured and predicted phases of these elements, in the same method. Most of those were relaxed by a learned potential and then loosely by DFT, which in a few left the potential's cell as it was.", "In our tests the cohesive energies of 22 transition metals missed by 0.4 eV per atom on average, and a compound carries its elements' errors in proportion.", "The states at the Fermi level are averaged over about 0.1 eV.", "A label such as Ir1 counts that element's sites, in the structure's order.", "Our list of phases has no other structure of this formula, so none was compared.", "r²SCAN can give a metal moments that are too large, or that the real one lacks, and can choose the wrong order."], "structure": {"cell": {"a": 4.233, "c": 9.643}, "sites": [["La", "2g", 0, 0.5, 0.2593], ["Mn", "1a", 0, 0, 0], ["Ir", "1b", 0.5, 0.5, 0], ["Ir", "2g", 0, 0.5, 0.6086], ["P", "1c", 0.5, 0.5, 0.5], ["P", "1d", 0, 0, 0.5], ["P", "2g", 0, 0.5, 0.8645]], "relaxed_in": "r²SCAN", "before_relaxation": {"source": "a calculated one from the Alexandria database", "space_group": "P-4m2", "cell": {"a": 4.22, "c": 9.513}, "sites": [["La", "2g", 0, 0.5, 0.2579], ["Mn", "1a", 0, 0, 0], ["Ir", "1b", 0.5, 0.5, 0], ["Ir", "2g", 0, 0.5, 0.6142], ["P", "1c", 0.5, 0.5, 0.5], ["P", "1d", 0, 0, 0.5], ["P", "2g", 0, 0.5, 0.876]]}}, "values": {"formation_energy_eV_per_atom": -1.126, "energy_above_hull_meV_per_atom": 4, "cohesive_energy_eV_per_atom": 5.73, "band_gap_eV": 0.0, "states_at_fermi_level_per_eV_per_atom": 0.28, "unenhanced_sommerfeld_coefficient_mJ_per_K2_per_mol_of_atoms": 0.66, "density_g_per_cm3": 9.93, "volume_Å3_per_atom": 17.28, "magnetic_order": "antiferromagnetic", "kind_of_order_is_decided_in_this_method": true, "net_moment_μB_per_formula_unit": 0.0, "formation_energy_with_spin_orbit_eV_per_atom": -1.118, "band_gap_with_spin_orbit_eV": 0.0, "states_at_fermi_level_with_spin_orbit_per_eV_per_atom": 0.33, "dimensions_of_bonding": 3, "is_polar": false, "nearest_neighbours_Å": {"Ir–P": 2.36, "Mn–P": 2.49, "La–P": 3.14}, "neighbours": {"La": "8 P (4 at 3.14 and 4 at 3.22 Å), 7 Ir (4 at 3.25, 2 at 3.28 and 1 at 3.37 Å) and 2 Mn at 3.28 Å [1 more P at 3.81 Å]", "Mn": "4 P at 2.49 Å, 4 Ir at 2.99 Å and 4 La at 3.28 Å [MnP₄ tetrahedron, angles 106 to 117°]", "Ir1": "4 P at 2.49 Å, 4 Mn at 2.99 Å and 4 La at 3.28 Å [IrP₄ tetrahedron, angles 106 to 117°]", "Ir2": "5 P (4 at 2.36 and 1 at 2.47 Å) and 5 La (4 at 3.25 and 1 at 3.37 Å) [distorted IrP₅ square pyramid]", "P1 and P2": "4 Ir at 2.36 Å and 4 La at 3.14 Å", "P3": "3 Ir (1 at 2.47 and 2 at 2.49 Å), 2 Mn at 2.49 Å and 4 La at 3.22 Å"}, "shortest_distances_of_other_pairs_Å": {"Ir–Ir": 3.65}, "lowest_mixture_of_other_formulas": [{"formula": "LaIr2P2", "space_group": "C2", "share_of_atoms": 0.333, "formation_energy_eV_per_atom": -1.153, "structure_is_from": "our own calculations"}, {"formula": "LaP", "space_group": "Fm-3m", "share_of_atoms": 0.267, "formation_energy_eV_per_atom": -1.823, "structure_is_from": "the Materials Project"}, {"formula": "MnIr", "space_group": "P4/mmm", "share_of_atoms": 0.2, "formation_energy_eV_per_atom": -0.471, "structure_is_by_analogy": true}, {"formula": "IrP2", "space_group": "P2_1/c", "share_of_atoms": 0.2, "formation_energy_eV_per_atom": -0.829, "structure_is_from": "the Materials Project"}], "energy_above_that_mixture_meV_per_atom": 4}, "notes_on_the_results": {"notes": ["Through its 8 P, La shares faces with 4 La and 5 Ir, edges with 4 La, 2 Mn and 2 Ir, and corners with 4 La, 4 Mn and 8 Ir. Through its 4 P, Mn shares edges with 4 La and 4 Ir, and corners with 8 La, 4 Mn (Mn–P–Mn 117°) and 4 Ir. Through its 4 P, Ir1 shares edges with 4 La and 4 Mn, and corners with 8 La and 8 Ir (Ir–P–Ir 117 to 122°). Through its 5 P, Ir2 shares faces with 5 La, edges with 4 Ir, and corners with 4 La, 2 Mn and 6 Ir (Ir–P–Ir 122 to 127°).", "The formation energy is relative to double hcp La, antiferromagnetic δ-Mn (lower in r²SCAN than its usual form), fcc Ir and black P (measured enthalpies usually start from red P or else from white P, which lies higher).", "Its electrons could fill whole bands, but these overlap the next by at least 0.84 eV."]}, "run_times": {"relaxation_and_ground_state": ["The learned potential PET-OMat, first guess at the structure, which DFT may not use (10 atoms): 9 s on 4 vCPUs (AMD EPYC).", "r²SCAN single point, 7 runs (spin-polarised): from 13 s (10 atoms, 64 k-points) to 40 s (20 atoms, 98 k-points, light settings) on 4 vCPUs (AMD EPYC), summing to 2.8 min.", "r²SCAN single point, 5 runs (spin-polarised): from 15 s (20 atoms, 108 k-points, light settings) to 33 s (20 atoms, 288 k-points) on 16 vCPUs (AMD EPYC), summing to 1.8 min.", "r²SCAN relaxation, 3 runs (spin-polarised): from 20 s (10 atoms, 256 k-points, 6 steps) to 26 s (20 atoms, 147 k-points, 5 steps) on 16 vCPUs (AMD EPYC), summing to 67 s.", "r²SCAN single point with band energies (20 atoms, 288 k-points, bands at 91 k-points, spin-polarised): 87 s on 16 vCPUs (AMD EPYC).", "r²SCAN single point with density of states (20 atoms, 75 k-points, 600-point k-mesh for the density of states, spin-polarised): 38 s on 16 vCPUs (AMD EPYC).", "r²SCAN+SOC single point with density of states (20 atoms, 75 k-points, 600-point k-mesh for the density of states): 76 s on 16 vCPUs (AMD EPYC).", "Together these used 1.9 vCPU-hours."]}}